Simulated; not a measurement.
{"formula": "La2MgAu3Ga4", "space_group": "P-4m2", "property": "orbital make-up of the electronic states", "method": {"name": "r²SCAN, with Löwdin's projections of the states", "program": "our DFT code", "known_error": "In our tests on 61 crystals, our DFT code and VASP agreed within 0.05 eV on a centre and 1 point on a share nine times in ten, but another choice of orbitals often changes a share by 10 to 60% of itself, and typically moves a centre by 0.1 eV, or by 0.3 for an early metal's d and 0.7 for a metal's p."}, "notes": ["Our DFT code projects the states on free atoms' orbitals, made orthogonal by Löwdin's method, and our own script averages over energy, so counts and shares are approximate.", "A shell's centre is the mean energy of the middle 80% of its filled states, over all its element's atoms, and its marks are the means around their 10% and 90% points. Its count includes its share of the bonds, so a formally empty shell has one too.", "Energies are from the Fermi level, and states are counted down to −12 eV, or −17 for La 5d, Ga 4s and Ga 4p. A shell may have gaps between its marks, so its centre is a mean and needn't be a level. Weight in a distant band can pull a mark far out, and the centre too.", "Densities of states are of both spins, and are converged to about 5%, except beside narrow peaks and in dips. Those at the Fermi level are averaged over about 0.1 eV, so beside a steep edge they take in its tail.", "The rest of the states lies in shells that aren't named, such as most elements' outer s, or in no orbital, as between the atoms. Most metals' empty p shells aren't projected on, so their neighbours' counts and shares take in part of that weight.", "The d shell of La is wide enough to take in part of the neighbours' states, so its weight in the filled states and at the Fermi level can be too high.", "The f shell of La is empty in the free atom, so its count is mixed in from other states, and its weight in the filled states and at the Fermi level depends much on the projection.", "These states are calculated without spin–orbit coupling, which would split Au 5d."], "values": {"filled_shells": {"La 5d": {"electrons_per_atom": 2.1, "centre_eV": -2.26, "lower_mark_eV": -6.8, "upper_mark_eV": -0.3}, "La 4f": {"electrons_per_atom": 0.2, "centre_eV": -1.7, "lower_mark_eV": -5.5, "upper_mark_eV": -0.2}, "Au 5d": {"electrons_per_atom": 9.5, "centre_eV": -5.14, "lower_mark_eV": -6.2, "upper_mark_eV": -3.9}, "Ga 4s": {"electrons_per_atom": 1.3, "centre_eV": -6.39, "lower_mark_eV": -8.9, "upper_mark_eV": -2.0}, "Ga 4p": {"electrons_per_atom": 2.5, "centre_eV": -2.63, "lower_mark_eV": -6.5, "upper_mark_eV": -0.4}}, "states_at_the_fermi_level_per_eV_per_atom": 0.43, "mean_states_per_eV_per_atom_in_ranges_from_the_fermi_level": {"−1.5 to 0 eV": 0.55, "−0.3 to 0 eV": 0.51, "0 to 0.3 eV": 0.4, "0 to 1.5 eV": 0.33}, "shares_at_the_fermi_level_percent": {"Ga 4p": 42, "La 5d": 35, "Au 5d": 7, "La 4f": 4, "Ga 4s": 3, "the rest": 9}, "states_at_the_fermi_level_per_eV_per_atom_of_its_element": {"La 5d": 0.75, "La 4f": 0.097, "Au 5d": 0.1, "Ga 4s": 0.037, "Ga 4p": 0.45}}, "structure": {"cell": {"a": 4.378, "c": 11.014}, "sites": [["La", "2g", 0, 0.5, 0.2568], ["Mg", "1a", 0, 0, 0], ["Au", "1b", 0.5, 0.5, 0], ["Au", "2g", 0, 0.5, 0.6278], ["Ga", "1c", 0.5, 0.5, 0.5], ["Ga", "1d", 0, 0, 0.5], ["Ga", "2g", 0, 0.5, 0.8579]], "relaxed_in": "r²SCAN", "starting_structure": "a calculated one from the Alexandria database"}, "ground_state": {"method": "r²SCAN", "program": "our DFT code", "energy_above_hull_meV_per_atom": 35, "magnetic_order": "none"}, "notes_on_the_results": {"notes": ["Within 1.5 eV of the Fermi level the density of states, per eV and atom and averaged over about 0.1 eV, is highest (0.69) at −0.85 eV. It stays above half of that from −1.93 to +0.47 eV, which reaches beyond those 1.5 eV. Within 1.5 eV of the Fermi level it is lowest (0.28) at +1.15 eV."]}, "run_times": {"this_property": ["Our DFT code, r²SCAN single point with density of states (10 atoms, 256 k-points, 1,350-point k-mesh for the density of states): 40 s on 16 vCPUs (AMD EPYC)."]}}